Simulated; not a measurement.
{"material": "amorphous Zn₀.₆Al₀.₄O₁.₂ on Si₃Ge", "family": "amorphous insulators on silicon, germanium and other cubic channels", "design": {"channel": "Si3Ge", "host": "Zn", "guest": "Al", "share": 0.4, "nitrogen": 0}, "what": "one periodic stack of amorphous Zn₀.₆Al₀.₄O₁.₂ and Si₃Ge(001), with two interfaces", "formula": "Al28Zn42Ge24O100Si64", "method": "A stack is periodic, with two abrupt interfaces on Si₃Ge(001), and has no native oxide, interlayer, hydrogen or fixed charge. The insulator has just enough extra anions to take the electrons of the faces' cut bonds. The channel is an unstrained, ordered cell of eight atoms, and not a random alloy. The insulator was melted and quenched between the faces by the learned potential PET-MAD, with every mass set to 25 u, under restraints that keep the channel whole, its back bonds free of anions, the anions apart and the film unpolarised. Then r²SCAN relaxed it for up to about eight steps at one k-point, with the channel's inner planes held, and lined up the two sides by the potentials at their atoms. The insulator's edges are medians over 6 cells of the glass alone, which PET-MAD quenched and r²SCAN relaxed. They are from PBE0 with 1/ε∞ of exact exchange, in one snapshot of PET-MAD's zero-point and 300 K vibrations. The channel's edges are HSE06's at r²SCAN's lattice, with the valence edge raised as spin–orbit coupling raises r²SCAN's. The code is our DFT code, but for the channel's lattice and spin–orbit shift and the glass's ε∞, which are VASP's.", "check_against_measurements": {"summary": "This method failed its check, against internal photoemission from one group on 12 channels and photoemission from seven groups on silicon. Between channels, a change in the insulator's conduction edge over the channel's valence edge was 0.68 eV off (root mean square), where 0.5 was allowed and predicting no change gives 0.70. A change of insulator was 0.69 eV off for electrons, against 0.64, and 0.87 for holes, against 0.92. Without silica, both were about twice as far off as predicting no change. Against internal photoemission, the conduction edges of insulators other than silica lay 0.5 eV too low on silicon, on average, and 0.5 eV too high on germanium. Barriers for holes were 0.7 eV too high on average, and Al₂O₃'s and HfO₂'s on silicon 0.9 to 2.3 eV too high. Nine of the alloy channels weren't compared, SiGe among them. The channel's gap, which the barrier for electrons subtracts, is unchecked, as are the density, the permittivity and the bonds.", "properties": {}}, "caveats": ["The potential feels no long-range field, and it sets where the ions near the interface end up, and so the interface's dipole. Melting eight pairs again in r²SCAN moved their mean barriers by up to 0.7 eV, and the standard errors leave that out.", "A stack has a gap if r²SCAN gives it over 0.3 eV at its one k-point. The others are averaged in, and the mean is unsound if they are the majority.", "By our own rule, a cell is partly crystallised if its cations' strongest Bragg peak is over half a perfect crystal's. Glassy ones have 0.15 to 0.4 of it, and some lie between.", "The hybrid's gaps of these glasses can miss those of real films by about 2 eV either way. Silica's is 9.9 eV against a measured 8.9 (Afanas'ev and Stesmans, 2000)."], "this_stack": {"electron_barrier_ev": -0.167, "hole_barrier_ev": 3.988, "r2scan_gap_at_one_k_point_ev": 0.108}, "mean_of_all_stacks": {"electron_barrier_ev": -0.019, "hole_barrier_ev": 3.842, "percent_with_a_gap": 50.0}, "partly_crystallised": false, "strongest_bragg_peak_of_the_cations": 0.182, "mean_atom_of_the_channel_faces": {"bonds_to_insulator_anions": 2.062, "bonds_to_insulator_cations": 0.0, "bonds_along_the_face": 0.0, "share_with_under_four_bonds": 0.0}, "largest_force_left_ev_angstrom": 0.051, "quench_ps": 15.3, "structure_from_learned_potential": {"lattice_angstrom": [[10.99, 0.0, 0.0], [0.0, 10.99, 0.0], [0.0, 0.0, 34.539]], "sites_fractional": [["Si", 0.0204, 0.0172, 0.398], ["Si", 0.2305, 0.2175, 0.3954], ["Si", 0.0042, 0.4904, 0.3994], ["Si", 0.2758, 0.7946, 0.4073], ["Si", 0.5052, 0.0109, 0.4007], ["Si", 0.7153, 0.2203, 0.3986], ["Si", 0.5355, 0.5285, 0.3989], ["Si", 0.759, 0.7115, 0.4016], ["Ge", 0.1243, 0.3671, 0.3589], ["Si", 0.3791, 0.121, 0.3567], ["Ge", 0.126, 0.8686, 0.3607], ["Si", 0.3805, 0.6404, 0.3655], ["Ge", 0.6243, 0.3758, 0.3586], ["Si", 0.8779, 0.1298, 0.3612], ["Ge", 0.6311, 0.863, 0.3661], ["Si", 0.8876, 0.6162, 0.357], ["Si", 0.9973, 0.2485, 0.3183], ["Ge", 0.2492, 0.997, 0.3181], ["Si", 0.0014, 0.7493, 0.3186], ["Ge", 0.2559, 0.5056, 0.3221], ["Si", 0.4984, 0.2513, 0.3181], ["Ge", 0.7507, 0.9963, 0.3216], ["Si", 0.5024, 0.7511, 0.3209], ["Ge", 0.7534, 0.4991, 0.3178], ["Si", 0.1236, 0.1264, 0.2784], ["Si", 0.3764, 0.3736, 0.2784], ["Si", 0.1236, 0.6264, 0.2784], ["Si", 0.3764, 0.8736, 0.2784], ["Si", 0.6236, 0.1264, 0.2784], ["Si", 0.8764, 0.3736, 0.2784], ["Si", 0.6236, 0.6264, 0.2784], ["Si", 0.8764, 0.8736, 0.2784], ["Si", 0.9986, 0.0014, 0.2395], ["Si", 0.2514, 0.2486, 0.2395], ["Si", 0.9986, 0.5014, 0.2395], ["Si", 0.2514, 0.7486, 0.2395], ["Si", 0.4986, 0.0014, 0.2395], ["Si", 0.7514, 0.2486, 0.2395], ["Si", 0.4986, 0.5014, 0.2395], ["Si", 0.7514, 0.7486, 0.2395], ["Ge", 0.1236, 0.3736, 0.1998], ["Si", 0.3764, 0.1264, 0.1998], ["Ge", 0.1236, 0.8736, 0.1998], ["Si", 0.3764, 0.6264, 0.1998], ["Ge", 0.6236, 0.3736, 0.1998], ["Si", 0.8764, 0.1264, 0.1998], ["Ge", 0.6236, 0.8736, 0.1998], ["Si", 0.8764, 0.6264, 0.1998], ["Si", 0.9986, 0.2486, 0.1591], ["Ge", 0.2514, 0.0014, 0.1591], ["Si", 0.9986, 0.7486, 0.1591], ["Ge", 0.2514, 0.5014, 0.1591], ["Si", 0.4986, 0.2486, 0.1591], ["Ge", 0.7514, 0.0014, 0.1591], ["Si", 0.4986, 0.7486, 0.1591], ["Ge", 0.7514, 0.5014, 0.1591], ["Si", 0.1236, 0.1264, 0.1193], ["Si", 0.3764, 0.3736, 0.1193], ["Si", 0.1236, 0.6264, 0.1193], ["Si", 0.3764, 0.8736, 0.1193], ["Si", 0.6236, 0.1264, 0.1193], ["Si", 0.8764, 0.3736, 0.1193], ["Si", 0.6236, 0.6264, 0.1193], ["Si", 0.8764, 0.8736, 0.1193], ["Si", 1.0, 0.0017, 0.0813], ["Si", 0.2519, 0.2555, 0.0805], ["Si", 0.9935, 0.5127, 0.08], ["Si", 0.2462, 0.7561, 0.0782], ["Si", 0.4898, 0.0077, 0.0807], ["Si", 0.744, 0.2554, 0.082], ["Si", 0.5056, 0.4962, 0.0797], ["Si", 0.7511, 0.7461, 0.0802], ["Ge", 0.1249, 0.3881, 0.0439], ["Si", 0.3778, 0.1409, 0.0383], ["Ge", 0.1155, 0.8886, 0.0349], ["Si", 0.3869, 0.6314, 0.0446], ["Ge", 0.6231, 0.3643, 0.0358], ["Si", 0.878, 0.1379, 0.0469], ["Ge", 0.6152, 0.8722, 0.046], ["Si", 0.8782, 0.6378, 0.0356], ["Si", 0.9949, 0.2651, 0.0076], ["Ge", 0.2069, 0.0704, 0.9991], ["Si", 0.9524, 0.8057, 0.9946], ["Ge", 0.2552, 0.5174, 0.0047], ["Si", 0.5333, 0.2091, 0.9922], ["Ge", 0.7445, 0.0088, 0.0125], ["Si", 0.4895, 0.7647, 0.003], ["Ge", 0.7866, 0.466, 0.9989], ["Al", 0.1732, 0.6134, 0.4664], ["O", 0.8738, 0.5756, 0.8812], ["O", 0.7835, 0.9142, 0.4918], ["O", 0.303, 0.6168, 0.5558], ["Zn", 0.2076, 0.8659, 0.6702], ["O", 0.7112, 0.5668, 0.6778], ["Al", 0.394, 0.3717, 0.9294], ["O", 0.2743, 0.0635, 0.9525], ["Zn", 0.8323, 0.8788, 0.7516], ["O", 0.1426, 0.1585, 0.5908], ["Zn", 0.0051, 0.7178, 0.6903], ["O", 0.8774, 0.0446, 0.7418], ["O", 0.2367, 0.795, 0.8394], ["O", 0.898, 0.8465, 0.8029], ["O", 0.4837, 0.2806, 0.4935], ["O", 0.6506, 0.8615, 0.7747], ["Zn", 0.9111, 0.5009, 0.4769], ["O", 0.4673, 0.1534, 0.7733], ["O", 0.0785, 0.5615, 0.6781], ["O", 0.8226, 0.0578, 0.6597], ["Zn", 0.3637, 0.2071, 0.5296], ["O", 0.3959, 0.5692, 0.6901], ["O", 0.5573, 0.6233, 0.7526], ["Zn", 0.5829, 0.0254, 0.7907], ["Zn", 0.5811, 0.5703, 0.9389], ["Zn", 0.5383, 0.2729, 0.8141], ["O", 0.4735, 0.4914, 0.9045], ["Al", 0.4649, 0.5078, 0.7313], ["O", 0.551, 0.1351, 0.6913], ["Zn", 0.4225, 0.6912, 0.6555], ["Zn", 0.9594, 0.9857, 0.6934], ["Al", 0.0882, 0.2958, 0.6123], ["O", 0.0539, 0.5777, 0.5039], ["O", 0.7336, 0.7737, 0.6261], ["Zn", 0.3557, 0.3791, 0.4658], ["O", 0.5902, 0.6503, 0.5253], ["O", 0.7072, 0.9467, 0.852], ["Zn", 0.6074, 0.5845, 0.8044], ["O", 0.6955, 0.2435, 0.4466], ["O", 0.1204, 0.0241, 0.7184], ["Zn", 0.2159, 0.8827, 0.7514], ["Zn", 0.426, 0.6106, 0.5168], ["O", 0.5624, 0.7074, 0.9676], ["O", 0.3244, 0.4836, 0.7556], ["O", 0.0857, 0.1734, 0.9845], ["Zn", 0.6891, 0.8064, 0.5228], ["O", 0.5143, 0.1617, 0.8631], ["Zn", 0.0437, 0.4045, 0.6963], ["Zn", 0.8996, 0.2196, 0.662], ["Zn", 0.3174, 0.76, 0.5848], ["Zn", 0.6384, 0.4079, 0.4674], ["O", 0.1332, 0.1098, 0.4103], ["Al", 0.1574, 0.7121, 0.9412], ["O", 0.7356, 0.2845, 0.6578], ["O", 0.6529, 0.1231, 0.5179], ["Zn", 0.8448, 0.9117, 0.6283], ["Al", 0.9065, 0.8537, 0.4668], ["O", 0.7603, 0.4579, 0.5012], ["Al", 0.5894, 0.078, 0.5632], ["O", 0.6402, 0.1078, 0.9853], ["O", 0.0405, 0.7076, 0.5823], ["O", 0.2308, 0.3181, 0.52], ["O", 0.0313, 0.8659, 0.6499], ["O", 0.4613, 0.9933, 0.9157], ["Zn", 0.5499, 0.9596, 0.8712], ["O", 0.3174, 0.2833, 0.8931], ["O", 0.2349, 0.0605, 0.5006], ["O", 0.8608, 0.3364, 0.7282], ["O", 0.3163, 0.4338, 0.9668], ["O", 0.45, 0.9443, 0.8241], ["Zn", 0.2121, 0.1431, 0.6892], ["O", 0.3622, 0.9155, 0.4153], ["Zn", 0.753, 0.3189, 0.5984], ["Al", 0.8811, 0.5886, 0.83], ["Zn", 0.1201, 0.1971, 0.5045], ["O", 0.8587, 0.8014, 0.7038], ["O", 0.4967, 0.056, 0.4487], ["Al", 0.6041, 0.8547, 0.6077], ["Al", 0.3854, 0.1294, 0.8964], ["O", 0.2453, 0.7249, 0.637], ["O", 0.2257, 0.7581, 0.4507], ["Zn", 0.9393, 0.3068, 0.844], ["O", 0.2669, 0.0485, 0.869], ["Al", 0.527, 0.7805, 0.7474], ["O", 0.1217, 0.6231, 0.9022], ["Al", 0.9549, 0.3635, 0.7693], ["Zn", 0.8131, 0.4287, 0.9057], ["O", 0.595, 0.9842, 0.6364], ["O", 0.0047, 0.768, 0.9519], ["O", 0.289, 0.2438, 0.438], ["Zn", 0.2353, 0.5964, 0.7127], ["Al", 0.3539, 0.9275, 0.9457], ["Al", 0.1313, 0.5569, 0.8574], ["O", 0.1049, 0.5624, 0.4246], ["Zn", 0.9599, 0.7218, 0.8975], ["Zn", 0.1541, 0.9199, 0.5167], ["O", 0.5376, 0.8199, 0.6983], ["O", 0.3023, 0.5364, 0.4834], ["O", 0.3797, 0.8067, 0.7664], ["Al", 0.2521, 0.3426, 0.7604], ["O", 0.8433, 0.7332, 0.4402], ["O", 0.4712, 0.6799, 0.8381], ["Al", 0.3811, 0.7983, 0.8182], ["Zn", 0.7007, 0.7415, 0.6856], ["O", 0.4835, 0.2532, 0.9499], ["Al", 0.5794, 0.1666, 0.4748], ["O", 0.7251, 0.4843, 0.5826], ["O", 0.6285, 0.9192, 0.5624], ["Al", 0.197, 0.9022, 0.8762], ["Zn", 0.2904, 0.0499, 0.5982], ["Zn", 0.7282, 0.5886, 0.6246], ["Zn", 0.8007, 0.1865, 0.7617], ["Al", 0.7465, 0.8333, 0.8191], ["Zn", 0.7088, 0.4035, 0.6992], ["Al", 0.2365, 0.3411, 0.8518], ["O", 0.4294, 0.1015, 0.5673], ["Zn", 0.1363, 0.5929, 0.6216], ["O", 0.8274, 0.6784, 0.5364], ["O", 0.9109, 0.4233, 0.4287], ["O", 0.2041, 0.903, 0.5747], ["O", 0.8452, 0.905, 0.9861], ["O", 0.7461, 0.673, 0.8219], ["Zn", 0.0336, 0.0713, 0.7709], ["Zn", 0.314, 0.0541, 0.4519], ["Al", 0.4749, 0.2244, 0.726], ["O", 0.2652, 0.267, 0.8073], ["O", 0.1647, 0.7592, 0.7164], ["Zn", 0.2082, 0.4754, 0.5438], ["O", 0.2832, 0.4991, 0.8496], ["O", 0.0863, 0.3959, 0.8572], ["O", 0.9696, 0.1378, 0.5249], ["O", 0.4999, 0.4599, 0.4392], ["Al", 0.0512, 0.8214, 0.8219], ["O", 0.246, 0.8348, 0.9218], ["O", 0.7313, 0.4912, 0.9505], ["O", 0.3127, 0.2498, 0.7217], ["O", 0.8136, 0.2772, 0.88], ["O", 0.1351, 0.4369, 0.5969], ["O", 0.9041, 0.3564, 0.9832], ["O", 0.8857, 0.4527, 0.8046], ["O", 0.9318, 0.2489, 0.6006], ["O", 0.9694, 0.9673, 0.4387], ["O", 0.0382, 0.8662, 0.8719], ["Zn", 0.339, 0.0936, 0.8159], ["O", 0.1867, 0.6471, 0.9847], ["Al", 0.6662, 0.1281, 0.6501], ["O", 0.5319, 0.4407, 0.8259], ["O", 0.9644, 0.2209, 0.7943], ["O", 0.3906, 0.8649, 0.9895], ["Al", 0.985, 0.6922, 0.5346], ["Zn", 0.7042, 0.1571, 0.8599], ["O", 0.6504, 0.6145, 0.4139], ["Al", 0.0671, 0.8561, 0.5991], ["O", 0.5492, 0.37, 0.7276], ["O", 0.3029, 0.0143, 0.6569], ["O", 0.6884, 0.1703, 0.803], ["Al", 0.7192, 0.5605, 0.5373], ["Zn", 0.4705, 0.9773, 0.6756], ["O", 0.0786, 0.2642, 0.664], ["O", 0.6663, 0.168, 0.5978], ["O", 0.9534, 0.9665, 0.5857], ["Zn", 0.8177, 0.0718, 0.5092], ["Al", 0.9907, 0.1177, 0.575], ["O", 0.0347, 0.6512, 0.8261], ["O", 0.1239, 0.9422, 0.7946], ["O", 0.4769, 0.7646, 0.6103], ["O", 0.0183, 0.8205, 0.5047], ["O", 0.0998, 0.3849, 0.7496], ["Al", 0.4382, 0.5325, 0.8555], ["O", 0.6265, 0.1049, 0.3926]]}, "structure_after_r2scan": {"lattice_angstrom": [[10.99, 0.0, 0.0], [0.0, 10.99, 0.0], [0.0, 0.0, 34.539]], "sites_fractional": [["Si", 0.0163, 0.0164, 0.3972], ["Si", 0.2257, 0.217, 0.3935], ["Si", 0.9808, 0.486, 0.397], ["Si", 0.2732, 0.7903, 0.4045], ["Si", 0.4988, 0.0106, 0.3982], ["Si", 0.7112, 0.2138, 0.3949], ["Si", 0.5364, 0.5247, 0.3972], ["Si", 0.7549, 0.7155, 0.3979], ["Ge", 0.1174, 0.3686, 0.3594], ["Si", 0.3726, 0.1209, 0.3553], ["Ge", 0.1221, 0.8679, 0.3602], ["Si", 0.3795, 0.6373, 0.3654], ["Ge", 0.6226, 0.3741, 0.3565], ["Si", 0.8761, 0.127, 0.36], ["Ge", 0.6261, 0.8635, 0.3647], ["Si", 0.8831, 0.6209, 0.3545], ["Si", 0.996, 0.247, 0.3177], ["Ge", 0.246, 0.9952, 0.3171], ["Si", 0.0018, 0.7497, 0.3171], ["Ge", 0.2532, 0.5048, 0.322], ["Si", 0.4957, 0.2484, 0.3171], ["Ge", 0.7487, 0.9953, 0.3205], ["Si", 0.5008, 0.7486, 0.3201], ["Ge", 0.7521, 0.4984, 0.3164], ["Si", 0.1236, 0.1264, 0.2784], ["Si", 0.3764, 0.3736, 0.2784], ["Si", 0.1236, 0.6264, 0.2784], ["Si", 0.3764, 0.8736, 0.2784], ["Si", 0.6236, 0.1264, 0.2784], ["Si", 0.8764, 0.3736, 0.2784], ["Si", 0.6236, 0.6264, 0.2784], ["Si", 0.8764, 0.8736, 0.2784], ["Si", 0.9986, 0.0014, 0.2395], ["Si", 0.2514, 0.2486, 0.2395], ["Si", 0.9986, 0.5014, 0.2395], ["Si", 0.2514, 0.7486, 0.2395], ["Si", 0.4986, 0.0014, 0.2395], ["Si", 0.7514, 0.2486, 0.2395], ["Si", 0.4986, 0.5014, 0.2395], ["Si", 0.7514, 0.7486, 0.2395], ["Ge", 0.1236, 0.3736, 0.1998], ["Si", 0.3764, 0.1264, 0.1998], ["Ge", 0.1236, 0.8736, 0.1998], ["Si", 0.3764, 0.6264, 0.1998], ["Ge", 0.6236, 0.3736, 0.1998], ["Si", 0.8764, 0.1264, 0.1998], ["Ge", 0.6236, 0.8736, 0.1998], ["Si", 0.8764, 0.6264, 0.1998], ["Si", 0.9986, 0.2486, 0.1591], ["Ge", 0.2514, 0.0014, 0.1591], ["Si", 0.9986, 0.7486, 0.1591], ["Ge", 0.2514, 0.5014, 0.1591], ["Si", 0.4986, 0.2486, 0.1591], ["Ge", 0.7514, 0.0014, 0.1591], ["Si", 0.4986, 0.7486, 0.1591], ["Ge", 0.7514, 0.5014, 0.1591], ["Si", 0.1236, 0.1264, 0.1193], ["Si", 0.3764, 0.3736, 0.1193], ["Si", 0.1236, 0.6264, 0.1193], ["Si", 0.3764, 0.8736, 0.1193], ["Si", 0.6236, 0.1264, 0.1193], ["Si", 0.8764, 0.3736, 0.1193], ["Si", 0.6236, 0.6264, 0.1193], ["Si", 0.8764, 0.8736, 0.1193], ["Si", 0.9991, 0.0012, 0.0805], ["Si", 0.2532, 0.2537, 0.0801], ["Si", 0.9982, 0.5094, 0.0789], ["Si", 0.2435, 0.7566, 0.0785], ["Si", 0.4917, 0.0033, 0.0803], ["Si", 0.7446, 0.2526, 0.0815], ["Si", 0.5062, 0.4938, 0.0802], ["Si", 0.7506, 0.7448, 0.08], ["Ge", 0.1269, 0.3812, 0.0412], ["Si", 0.374, 0.1326, 0.0377], ["Ge", 0.1102, 0.8833, 0.0333], ["Si", 0.3846, 0.6292, 0.0467], ["Ge", 0.6177, 0.3571, 0.0351], ["Si", 0.8765, 0.1351, 0.0453], ["Ge", 0.6149, 0.8676, 0.0438], ["Si", 0.875, 0.6322, 0.0353], ["Si", 0.9909, 0.2621, 0.0051], ["Ge", 0.2, 0.0669, 0.9981], ["Si", 0.9457, 0.797, 0.994], ["Ge", 0.2679, 0.5102, 0.0049], ["Si", 0.5276, 0.1969, 0.992], ["Ge", 0.7447, 0.0047, 0.0109], ["Si", 0.4788, 0.7604, 0.0033], ["Ge", 0.7791, 0.4615, 0.9994], ["Al", 0.1735, 0.6017, 0.4645], ["O", 0.8617, 0.5663, 0.8782], ["O", 0.7805, 0.9036, 0.4905], ["O", 0.3034, 0.6049, 0.5488], ["Zn", 0.2015, 0.8509, 0.6682], ["O", 0.6988, 0.5514, 0.6728], ["Al", 0.3902, 0.3551, 0.9281], ["O", 0.2671, 0.0493, 0.9505], ["Zn", 0.8222, 0.8495, 0.7508], ["O", 0.1357, 0.1447, 0.5895], ["Zn", 0.9988, 0.7046, 0.6881], ["O", 0.8596, 0.0198, 0.7435], ["O", 0.226, 0.7804, 0.8383], ["O", 0.879, 0.8152, 0.8026], ["O", 0.4697, 0.2656, 0.4936], ["O", 0.6375, 0.8355, 0.7714], ["Zn", 0.9332, 0.4893, 0.4746], ["O", 0.4783, 0.13, 0.7676], ["O", 0.0705, 0.5467, 0.6769], ["O", 0.8176, 0.0436, 0.6576], ["Zn", 0.3517, 0.1983, 0.5286], ["O", 0.3846, 0.5447, 0.6849], ["O", 0.5423, 0.6034, 0.7473], ["Zn", 0.5736, 0.9998, 0.7968], ["Zn", 0.5378, 0.5475, 0.9463], ["Zn", 0.5329, 0.2663, 0.7982], ["O", 0.4731, 0.4633, 0.8999], ["Al", 0.4527, 0.4859, 0.7266], ["O", 0.5399, 0.1218, 0.6843], ["Zn", 0.4171, 0.6738, 0.653], ["Zn", 0.9425, 0.9701, 0.6925], ["Al", 0.0817, 0.2829, 0.6111], ["O", 0.0662, 0.5671, 0.5061], ["O", 0.7285, 0.7577, 0.6223], ["Zn", 0.3743, 0.3721, 0.4608], ["O", 0.5932, 0.6325, 0.5198], ["O", 0.6768, 0.9052, 0.8472], ["Zn", 0.5879, 0.5611, 0.7989], ["O", 0.6954, 0.2329, 0.4431], ["O", 0.101, 0.0134, 0.7154], ["Zn", 0.2067, 0.8526, 0.7525], ["Zn", 0.4295, 0.5928, 0.5108], ["O", 0.5295, 0.7057, 0.9633], ["O", 0.3134, 0.4614, 0.7515], ["O", 0.0825, 0.1718, 0.9809], ["Zn", 0.6875, 0.791, 0.5199], ["O", 0.4797, 0.1437, 0.8678], ["Zn", 0.0286, 0.3915, 0.6965], ["Zn", 0.8921, 0.2089, 0.6616], ["Zn", 0.3123, 0.7399, 0.5816], ["Zn", 0.6994, 0.4173, 0.4491], ["O", 0.129, 0.11, 0.4084], ["Al", 0.1445, 0.6916, 0.9401], ["O", 0.7274, 0.2693, 0.6545], ["O", 0.646, 0.1132, 0.5151], ["Zn", 0.8379, 0.8974, 0.6255], ["Al", 0.9049, 0.8496, 0.4649], ["O", 0.7804, 0.4467, 0.497], ["Al", 0.5805, 0.0641, 0.5597], ["O", 0.6379, 0.1006, 0.9829], ["O", 0.0368, 0.6946, 0.581], ["O", 0.2172, 0.3092, 0.5205], ["O", 0.0249, 0.8496, 0.648], ["O", 0.4474, 0.9687, 0.9174], ["Zn", 0.5415, 0.9455, 0.8748], ["O", 0.293, 0.2686, 0.8971], ["O", 0.2272, 0.0517, 0.498], ["O", 0.8679, 0.3398, 0.7204], ["O", 0.3661, 0.4504, 0.9675], ["O", 0.4335, 0.9301, 0.825], ["Zn", 0.1999, 0.1287, 0.6874], ["O", 0.357, 0.912, 0.4144], ["Zn", 0.7471, 0.3028, 0.5953], ["Al", 0.8705, 0.5653, 0.8269], ["Zn", 0.1118, 0.1871, 0.5045], ["O", 0.8497, 0.7858, 0.701], ["O", 0.4948, 0.057, 0.4454], ["Al", 0.5978, 0.8371, 0.6038], ["Al", 0.3563, 0.1082, 0.9056], ["O", 0.241, 0.7107, 0.634], ["O", 0.2163, 0.7445, 0.4458], ["Zn", 0.9161, 0.2972, 0.8445], ["O", 0.2474, 0.0316, 0.8718], ["Al", 0.5141, 0.7615, 0.7442], ["O", 0.1084, 0.6058, 0.9002], ["Al", 0.9417, 0.3353, 0.7663], ["Zn", 0.7884, 0.4375, 0.9079], ["O", 0.5937, 0.9642, 0.6336], ["O", 0.9945, 0.7499, 0.9514], ["O", 0.2876, 0.2423, 0.4355], ["Zn", 0.2266, 0.5758, 0.7093], ["Al", 0.3402, 0.904, 0.9472], ["Al", 0.1187, 0.5359, 0.8561], ["O", 0.0685, 0.5415, 0.4314], ["Zn", 0.9464, 0.708, 0.8971], ["Zn", 0.1487, 0.9114, 0.5149], ["O", 0.524, 0.7999, 0.6947], ["O", 0.3097, 0.5277, 0.4746], ["O", 0.3711, 0.7901, 0.7656], ["Al", 0.2453, 0.3185, 0.7598], ["O", 0.8409, 0.7372, 0.4357], ["O", 0.459, 0.6566, 0.834], ["Al", 0.3709, 0.7822, 0.8177], ["Zn", 0.6911, 0.7252, 0.6817], ["O", 0.4682, 0.2294, 0.949], ["Al", 0.5756, 0.1683, 0.473], ["O", 0.7225, 0.4671, 0.5778], ["O", 0.6173, 0.9041, 0.5586], ["Al", 0.1834, 0.883, 0.8761], ["Zn", 0.2834, 0.036, 0.5962], ["Zn", 0.7211, 0.5722, 0.6197], ["Zn", 0.792, 0.1177, 0.7813], ["Al", 0.7251, 0.7957, 0.8162], ["Zn", 0.7064, 0.3897, 0.6961], ["Al", 0.2236, 0.3201, 0.8529], ["O", 0.4209, 0.0888, 0.5655], ["Zn", 0.1286, 0.5789, 0.6212], ["O", 0.8272, 0.6663, 0.5338], ["O", 0.8732, 0.423, 0.4235], ["O", 0.1995, 0.8881, 0.5722], ["O", 0.8428, 0.8996, 0.9835], ["O", 0.7316, 0.6368, 0.8158], ["Zn", 0.0274, 0.0521, 0.7673], ["Zn", 0.3123, 0.0555, 0.4502], ["Al", 0.4696, 0.2026, 0.7214], ["O", 0.2645, 0.2469, 0.8082], ["O", 0.1616, 0.7426, 0.713], ["Zn", 0.1986, 0.4663, 0.5432], ["O", 0.2713, 0.4778, 0.8488], ["O", 0.0724, 0.3751, 0.8553], ["O", 0.9618, 0.1251, 0.5238], ["O", 0.5243, 0.4476, 0.4376], ["Al", 0.0344, 0.7983, 0.8208], ["O", 0.2319, 0.8161, 0.9217], ["O", 0.707, 0.4897, 0.9529], ["O", 0.3072, 0.2262, 0.7209], ["O", 0.7823, 0.2906, 0.8796], ["O", 0.1296, 0.4248, 0.5963], ["O", 0.8973, 0.3539, 0.9812], ["O", 0.8758, 0.4274, 0.8021], ["O", 0.9258, 0.2368, 0.5989], ["O", 0.9675, 0.9682, 0.4386], ["O", 0.025, 0.8471, 0.8701], ["Zn", 0.3429, 0.086, 0.8251], ["O", 0.1852, 0.6242, 0.9816], ["Al", 0.6602, 0.1125, 0.6465], ["O", 0.5166, 0.4176, 0.821], ["O", 0.9481, 0.1965, 0.794], ["O", 0.3738, 0.8597, 0.9932], ["Al", 0.9844, 0.6818, 0.5332], ["Zn", 0.6389, 0.2084, 0.8688], ["O", 0.6511, 0.6138, 0.4106], ["Al", 0.0636, 0.8428, 0.5975], ["O", 0.5422, 0.3504, 0.7255], ["O", 0.2939, 0.9983, 0.6549], ["O", 0.667, 0.1552, 0.8133], ["Al", 0.7233, 0.5439, 0.5322], ["Zn", 0.4645, 0.9611, 0.6714], ["O", 0.0717, 0.2513, 0.6625], ["O", 0.6618, 0.1499, 0.5945], ["O", 0.9493, 0.9523, 0.5839], ["Zn", 0.8101, 0.0627, 0.507], ["Al", 0.9837, 0.1049, 0.5738], ["O", 0.0254, 0.6278, 0.8232], ["O", 0.1, 0.912, 0.7904], ["O", 0.4729, 0.7439, 0.6071], ["O", 0.016, 0.8089, 0.5022], ["O", 0.0921, 0.3504, 0.7496], ["Al", 0.428, 0.5101, 0.8529], ["O", 0.6174, 0.1046, 0.3871]]}, "definitions": "The barrier for holes is the channel's valence edge less the insulator's, and that for electrons is the insulator's conduction edge less the channel's. By our own rule, the glass's valence edge passes over one filled level for every 20 anions, which in oxides usually puts it 0.2 to 0.7 eV under the highest, and with nitrogen can put it further. Its conduction edge passes over up to as many empty levels that are spread over fewer than ten atoms.", "run_times": ["r²SCAN and HSE06 on the channel's crystal in our DFT code (8 atoms): 120 s on 16 vCPUs (Intel Xeon).", "melt, quench and vibrations of the glass with PET-MAD, 6 runs (132 atoms): 1,769 to 4,527 s each on 4 vCPUs (AMD EPYC, Intel Xeon).", "r²SCAN relaxation of the glass in our DFT code, 6 runs (132 atoms): 262 to 813 s each on 16 vCPUs (Intel Xeon).", "levels of the glass in our DFT code, once with HSE06 and twice with dielectric-dependent PBE0, 6 runs (132 atoms): 365 to 1,210 s each on 16 vCPUs (AMD EPYC, Intel Xeon).", "melt and quench of the insulator on the channel with PET-MAD, 10 runs (258 atoms): 641 to 1,588 s each on 16 vCPUs (AMD EPYC, Intel Xeon).", "r²SCAN relaxation of the stack in our DFT code, 10 runs (258 atoms): 166 to 544 s each on 16 vCPUs (AMD EPYC, Intel Xeon)."]}